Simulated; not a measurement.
{"step": "Si3H8* → SiH3SiH2* + SiH3*", "covered_by": "PF3*, 5 in the cell, or 3.7 a nm²", "face": "Mo₃Si(110)", "about": "Part of a network of reactions for the thermal atomic layer deposition of Mo3Si on itself. The slab was cut from the crystal at rev-vdW-DF2's lattice (a = 4.891 Å), and is 6.7 Å thick, with its lowest 44% of atoms held and Si outermost. In rev-vdW-DF2 it had the lowest surface energy of 15 endings of 5 low-index faces that aren't polar, each in its smallest cell, at chemical potentials midway between those of the film's equilibria with its two neighbouring solids. In rev-vdW-DF2's tests of this slab with Cl, CO and an adatom, a finer k-mesh than the energies' moved an energy of adsorption by up to 0.008 eV (0.5%), a wider cell (where the site was the same) by 0.005 eV (0.3%), and more held layers by 0.05 eV (3.1%), where the percentages are of those energies' mean size.", "method": "Plane-wave PAW DFT in our DFT code. rev-vdW-DF2 made the structures and vibrations, from starts that learned potentials proposed, and r²SCAN+rVV10, optB88-vdW and RPBE are single points on those structures. optB88-vdW is close kin to rev-vdW-DF2, so their agreement shows little. RPBE has no dispersion, so it binds large fragments too weakly, to the slab and to each other. A star marks what is adsorbed. Energies are electronic, with no zero-point energy unless they say so. PET-MAD ran with D3 dispersion. The slab is Mo48Si24, with its lowest 32 atoms held, in a cell of 1.35 nm² by 25 Å, with a dipole correction. Its k-mesh is 2×2 shifted for structures and 3×3 shifted for energies, which are extrapolated from a Gaussian smearing of 0.2 eV. Each energy had a search for lower electronic states. rev-vdW-DF2's also tested for a magnet, and the other methods have spin only where it found one. In a bond or a structure the slab's atoms are marked (s) and the layer's (l), and z is from the slab's highest atom under the layer alone. Atoms count as bonded within 1.22 times the sum of their covalent radii plus 0.1 Å, and hollows of different stacking aren't told apart. Wavenumbers are with the slab held still, so by the reduced mass the stretch of a bond to one of its atoms is too low, by up to about half where that atom is much the lighter. The layer is held still too, so the stretch of a heavy atom's bond to one of its light atoms can be several times too low. The layer's copies are spectators, and whatever the equation names is added to them. Every structure has that same count, which stay whole on the slab but are arranged anew, and its energy is taken against the layer alone, as its own search arranged it, which needn't be the lowest way. What is added can squeeze the spectators into the rest of a small cell, which can cost more than on a wide face at this coverage. Only a metal atom that is added, bare or in a complex, may bond to spectators, and not if one of its ligands is their like. Any other bond to one counts as another species, and so as another step. Whether such a layer would form, or last at a process's temperature, isn't tested here. Each reactant and product is at its lowest found, in a cell of its own with the whole layer. But Si3H8* was sought by landing the free molecule, so a lower form may lie behind a barrier. A path may pass through such a form, and the values still count from the given one.", "the_layer_alone_in_rev-vdW-DF2": {"copies_by_their_bonds": {"P to 1 Mo": 5}}, "search": "The learned potential PET-MAD began 18 scans and 40 guesses with the bonds half made, tried tops in 64 further arrangements of the spectators, and refined the lowest. DFT tried 1 of its lowest paths, and a lower one may exist. Moves between sites, of the spectators too, are taken to be faster than the step.", "known_errors": ["Against 15 barriers of small molecules on Ru, Rh, Ir and NiAl, derived from measurements (three are those of functionals that match molecular beams, one of them RPBE), the mean absolute error was 0.41 eV (46% of the mean size) in rev-vdW-DF2, 0.50 (55%) in r²SCAN+rVV10, 0.35 (39%) in optB88-vdW and 0.16 (18%) in RPBE. On average rev-vdW-DF2 put the 7 from the gas 0.56 eV (77%) too low, the 5 splittings on the surface 0.29 eV (31%) too low and the 3 recombinations 0.28 eV (22%) too high. In rev-vdW-DF2, 29 differences between them of over 0.2 eV (0.87 on average) were 58% off, and 86% had the right sign. So rev-vdW-DF2 missed our pass mark (0.2 eV and 25%, with differences under 50% off and 85% right in sign). RPBE met it. Trends between faces are barely tested. No measured case had a halogen, a precursor or a large ligand, or was on Mo or a silicide.", "That check is of clean faces. Among spectators only two values were checked, water's binding among O on Ru and CO's barrier to burning among O on Rh (with 0.44 of a layer, against the measured 0.5), and the mean absolute error was 0.18 eV (20% of the mean size) in rev-vdW-DF2, 0.33 (37%) in r²SCAN+rVV10, 0.18 (21%) in optB88-vdW and 0.27 (30%) in RPBE. These are too few for a pass.", "A lower arrangement may exist. A fragment that is no step's reactant has seldom had such a start.", "Of 161 random states and tops on covered faces, a search twice as long from another seed found one lower by over 0.1 eV for 29 (18%), by 1.12 eV at most, and only a higher one for 25. It found one for 1 of the 2 that had none.", "In 14 random cases with no spin in the narrower cells, VASP's r²SCAN+rVV10 gave the saddles' heights over their two ends within 0.008 eV of this program's on average (1.0% of their mean size), and 0.04 eV at worst."], "outcome": "The top is a saddle that was converged on DFT's forces, with a negative curvature along its mode. DFT relaxations from its two sides gave the structures before and after it. Those could stop at 0.05 eV/Å, so either may be a shelf and no true minimum.", "top_above_the_reactants_eV": {"covered": {"rev-vdW-DF2": 1.01, "r²SCAN+rVV10": 1.01, "optB88-vdW": 1.17, "RPBE": 1.2, "range": "0.19 eV, 17% of their mean size (0.16 eV without RPBE)"}, "clean": {"rev-vdW-DF2": 0.46, "r²SCAN+rVV10": 0.47, "optB88-vdW": 0.43, "RPBE": 0.39}}, "top_above_the_free_molecule_eV": {"covered": {"rev-vdW-DF2": -0.4, "r²SCAN+rVV10": -0.56, "optB88-vdW": -0.14, "RPBE": 1.76, "range": "2.32 eV, 324% of their mean size (0.42 eV without RPBE)", "signs": "differ, but only by RPBE's"}, "clean": {"rev-vdW-DF2": -1.7, "r²SCAN+rVV10": -1.78, "optB88-vdW": -1.52, "RPBE": -0.56}}, "top_above_the_products_eV": {"covered": {"rev-vdW-DF2": 1.66, "r²SCAN+rVV10": 1.74, "optB88-vdW": 1.57, "RPBE": 1.84, "range": "0.27 eV, 16% of their mean size (0.17 eV without RPBE)"}, "clean": {"rev-vdW-DF2": 1.57, "r²SCAN+rVV10": 1.79, "optB88-vdW": 1.32, "RPBE": 1.4}}, "reaction_energy_eV": {"covered": {"rev-vdW-DF2": -0.65, "r²SCAN+rVV10": -0.73, "optB88-vdW": -0.39, "RPBE": -0.64, "range": "0.34 eV, 56% of their mean size (0.34 eV without RPBE)", "signs": "agree"}, "clean": {"rev-vdW-DF2": -1.11, "r²SCAN+rVV10": -1.31, "optB88-vdW": -0.89, "RPBE": -1.0}}, "rise_of_the_top_from_the_clean_face_eV": {"rev-vdW-DF2": 1.3, "r²SCAN+rVV10": 1.23, "optB88-vdW": 1.38, "RPBE": 2.31, "range": "1.08 eV, 69% of their mean size (0.15 eV without RPBE)", "signs": "agree"}, "entrance": "PET-MAD pressed the molecule through the layer onto the slab and lifted it off in several ways, and DFT relaxed only the highest point of the lowest one or two, with the height of its centre held and springs that keep its bonds from stretching far, which can raise it. A point whose layer then moved by over 0.8 Å is passed over, so the easiest way in may be lower. It lay 4.6 Å from the slab, and at -0.20 eV against the free molecule in rev-vdW-DF2. So no clear barrier over the gas was seen, but the potential may hide one further in.", "rates": {"about": "By transition-state theory, at kT/h over the highest in free energy of the top and the two sides, with no tunnelling, diffusion or count of equivalent paths. Where two fragments meet, a constant is per site, and is to be multiplied by both coverages. The adsorbate's atoms vibrate harmonically on a rigid slab, with imaginary modes and those under 50 cm⁻¹ raised to that, which understates the entropy of what is loosely bound. They leave out the layer's own vibrations and the entropy of its arrangements.", "°C": [200, 300, 400], "forward": {"rev-vdW-DF2_zero_point_change_to_the_top_eV": -0.06, "rev-vdW-DF2_prefactor_over_the_top_at_300_°C_per_s": "3.1e+12", "log10_rate_constant_per_s": {"rev-vdW-DF2": [2.4, 4.2, 5.4], "r²SCAN+rVV10": [2.3, 4.1, 5.4], "optB88-vdW": [0.6, 2.7, 4.2], "RPBE": [0.3, 2.5, 4.0], "range": [2.1, 1.7, 1.4], "range_without_RPBE": [1.8, 1.5, 1.2]}}, "backward": {"rev-vdW-DF2_zero_point_change_to_the_top_eV": -0.03, "rev-vdW-DF2_prefactor_over_the_top_at_300_°C_per_s": "6.8e+12", "log10_rate_constant_per_s": {"rev-vdW-DF2": [-4.6, -1.5, 0.7], "r²SCAN+rVV10": [-5.5, -2.2, 0.0], "optB88-vdW": [-3.6, -0.7, 1.3], "RPBE": [-6.5, -3.1, -0.7], "range": [2.9, 2.4, 2.0], "range_without_RPBE": [1.9, 1.5, 1.3]}}, "from_the_gas": {"about": "Of an ideal gas that is trapped at every collision, and then either leaves or takes this step, on 15 sites a nm². It assumes a free way to where the path begins, which may be a ready hole in the layer, so the real chance may be orders of magnitude lower.", "collisions_per_site_and_s_at_10_Pa": [8400.0, 7600.0, 7000.0], "log10_chance_per_collision_if_the_way_in_is_free": {"rev-vdW-DF2": [-2.9, -3.6, -4.1], "r²SCAN+rVV10": [-1.2, -2.2, -2.9], "optB88-vdW": [-5.6, -5.9, -6.0], "RPBE": [-25.8, -22.6, -20.2], "range": [24.6, 20.4, 17.3], "range_without_RPBE": [4.4, 3.7, 3.1]}}}, "in_rev-vdW-DF2": {"apart": {"Si3H8*": "Si to 1 Mo; H to 1 Mo (×3); Si to 2 Mo and 2 Si", "SiH3SiH2*": "Si to 2 Mo and 1 Si; H to 1 Mo (×2); Si to 2 Mo and 2 Si", "SiH3*": "Si to 3 Mo and 1 Si; H to 1 Mo"}, "along_the_path": {"before": {"eV_against_the_top_on_the_structures_mesh": -1.0, "parting_Si1–Si5_Å": 2.35, "bonded": "Si to 1 Mo; H to 1 Mo (×3); Si to 2 Mo and 2 Si"}, "top": {"eV_against_the_top_on_the_structures_mesh": 0.0, "parting_Si1–Si5_Å": 2.77, "bonded": "Si to 1 Mo and 1 Si; H to 1 Mo (×3); Si to 1 Si; Si to 2 Mo and 2 Si"}, "after": {"eV_against_the_top_on_the_structures_mesh": -0.44, "parting_Si1–Si5_Å": 3.6, "bonded": "Si to 1 Mo and 1 Si; H to 1 Mo (×3); Si to 1 Si; Si to 2 Mo and 2 Si"}}, "at_the_top": {"bonds_to_the_slab_Å": {"Si1–Mo(s)": [2.45], "Si1–Si(s)": [2.73], "H2–Mo(s)": [1.75], "Si5–Si(s)": [2.51], "Si8–Mo(s)": [2.59, 2.69], "Si8–Si(s)": [2.69, 2.76], "H10–Mo(s)": [1.81], "H11–Mo(s)": [1.84]}, "own_bonds_Å": {"Si1–H2": 1.85, "Si1–H3": 1.5, "Si1–H4": 1.5, "Si1–Si5": 2.77, "Si5–H6": 1.51, "Si5–H7": 1.49, "Si5–Si8": 2.34, "Si8–H9": 1.49, "Si8–H10": 1.75, "Si8–H11": 1.7}, "bader_charge_e": -0.31, "bader_charges_e": {"Si1": 1.6, "Si5": 1.12, "Si8": 1.32}, "work_function_eV": {"the_layer_alone": 5.36, "with_it": 5.07}, "wavenumbers_cm-1": "227i 114 125 148 175 202 265 293 360 415 448 508 523 536 558 611 631 637 647 709 729 883 928 953 1167 1450 1551 1727 2060 2066 2136 2151 2174", "to_the_nearest_spectators_Å": ["Si5–F(l) 3.02", "Si1–F(l) 3.16", "H10–F(l) 3.33"], "structure_Å": "Si1 0.00 0.00 1.65; H2 1.28 1.23 1.11; H3 -0.39 0.80 2.85; H4 -0.57 -1.38 1.83; Si5 2.40 -0.96 2.64; H6 1.95 0.36 3.21; H7 2.37 -1.99 3.72; Si8 4.47 -0.46 1.68; H9 5.54 -0.10 2.66; H10 3.93 1.17 1.32; H11 4.92 -2.07 1.39; Mo(s) 0.86 0.75 -0.52; Si(s) -1.50 1.59 0.01; Si(s) 2.32 -1.27 0.15; Mo(s) 4.83 -2.08 -0.44; Mo(s) 4.05 0.93 -0.47; Si(s) 6.44 0.06 -0.07; F(l) 2.12 -3.94 2.27; F(l) -3.00 -0.44 2.53; F(l) 4.10 4.35 2.28"}}, "notes": ["In RPBE the reactant lies above the free molecule at this structure, so barriers and rates from that state mean little there."], "doubts": ["Some of these results are doubtful; see the notes after them."], "notes_on_the_results": {"doubts": ["On PET-MAD 9 of 48 starts of Si3H8* on the clean face broke up, so it may split as it lands. Its state is only the lowest that stayed whole."]}, "run_times": ["a search for a fragment's layers with the learned potential PET-MAD (120 atoms): 2,661 s on 16 vCPUs (AMD EPYC).", "anneals by molecular dynamics, and relaxations with a learned potential, and not DFT (92 atoms): 115 s on one shared H100.", "relaxations with a learned potential, and not DFT (92 atoms): 2 s on one shared H100.", "rev-vdW-DF2 relaxation of a slab in our DFT code, 5 runs (92 atoms): 83 to 126 s each on 16 vCPUs (AMD EPYC).", "rev-vdW-DF2 single point on a slab in our DFT code, with a search for lower electronic states, 4 runs (92 to 103 atoms): 53 to 1,028 s each on 16 vCPUs (AMD EPYC, Intel Xeon).", "a search for a fragment's poses with the learned potential PET-MAD (83 atoms): 602 s on 16 vCPUs (AMD EPYC).", "a search for a step's saddles with the learned potential PET-MAD, 2 runs (83 to 103 atoms): 1,119 to 1,702 s each on 16 vCPUs (AMD EPYC).", "a search for a fragment's poses among spectators with the learned potential PET-MAD (103 atoms): 1,005 s on 16 vCPUs (Intel Xeon).", "rev-vdW-DF2 search for a saddle and its ends in our DFT code, with the learned potential PET-MAD choosing the steps (103 atoms): 491 s on 16 vCPUs (AMD EPYC).", "r²SCAN+rVV10 single point on a slab in our DFT code, with a search for lower electronic states, 2 runs (92 to 103 atoms): 182 to 255 s each on 16 vCPUs (AMD EPYC).", "optB88-vdW single point on a slab in our DFT code, with a search for lower electronic states, 2 runs (92 to 103 atoms): 236 to 302 s each on 16 vCPUs (Intel Xeon).", "RPBE single point on a slab in our DFT code, with a search for lower electronic states, 2 runs (92 to 103 atoms): 54 to 56 s each on 16 vCPUs (AMD EPYC).", "rev-vdW-DF2 force constants of an adsorbate by finite differences in our DFT code, 2 runs (103 atoms): 484 to 495 s each on 16 vCPUs (AMD EPYC)."]}